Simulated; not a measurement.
{"formula": "P2O3F4", "space_group": "Pcca", "property": "electric field gradients and quadrupole couplings", "method": {"name": "r²SCAN+rVV10", "program": "dft", "known_error": "In our tests on 74 crystals, 83 quadrupole couplings of various elements lay typically 10% from the measured ones, and within 25% four times in five, though small ones can be far off."}, "notes": ["The gradients are for atoms at rest. Vzz is the tensor's principal value of largest size. A coupling is the size of eQVzz/h, for the isotope's tabulated quadrupole moment Q (Stone, IAEA, INDC(NDS)-0833, 2021). A site's number counts its element's sites in the structure's order.", "The remaining notes are on the crystal's structure and ground state.", "In a crystal of molecules, the gap in r²SCAN+rVV10 was typically 35 to 45% narrower than by G₀W₀ in our tests."], "values": {"sites": {"P": {"Vzz_1e21_V_per_m2": -7.66, "asymmetry": 0.09}, "O1": {"Vzz_1e21_V_per_m2": 14.8, "asymmetry": 0.28, "Vzz_axis": "at 20° to its shortest bond (to P)", "isotope": "17O", "quadrupole_coupling_size_MHz": 9.16, "highest_NQR_line_MHz": 2.71}, "O2": {"Vzz_1e21_V_per_m2": 7.62, "asymmetry": 0.08, "Vzz_axis": "towards a neighbouring P", "isotope": "17O", "quadrupole_coupling_size_MHz": 4.71, "highest_NQR_line_MHz": 1.41}, "F1": {"Vzz_1e21_V_per_m2": 17.8, "asymmetry": 0.05}, "F2": {"Vzz_1e21_V_per_m2": 17.8, "asymmetry": 0.05}}}, "structure": {"cell": {"a": 12.048, "b": 6.379, "c": 6.247}, "sites": [["P", "8f", 0.1017, 0.1911, 0.1163], ["O", "4c", 0, 0.2742, 0.25], ["O", "8f", 0.1135, 0.0311, 0.5767], ["F", "8f", 0.0917, 0.3323, 0.9196], ["F", "8f", 0.1983, 0.2969, 0.2318]], "relaxed_in": "r²SCAN+rVV10", "starting_structure": "a measured one from the Crystallography Open Database"}, "ground_state": {"method": "r²SCAN+rVV10", "program": "dft", "energy_above_hull_meV_per_atom": 2, "magnetic_order": "none"}, "notes_on_the_results": {"notes": ["By Löwdin's projections, O1's p orbital along the axis of Vzz holds 1.48 electrons, and the two across it 1.81 each on average; O2's p orbital along the axis of Vzz holds 1.57 electrons, and the two across it 1.73 each on average. These counts move charge from anions to cations, so they compare only between sites with like neighbours, and to about 0.03 electron. In our tests such counts followed large changes of a gradient, but not always those of about 10%.", "The remaining notes are on the crystal's structure and ground state.", "Its volume ends 7% smaller than in the measured structure from which it began. The calculation leaves out thermal and zero-point expansion."]}, "run_times": {"this_property": ["r²SCAN+rVV10 single point with electric field gradients (36 atoms, 72 k-points): 15 s on 16 vCPUs (AMD EPYC).", "r²SCAN+rVV10 single point (36 atoms, 72 k-points): 22 s on 16 vCPUs (AMD EPYC).", "Together these used 9.9 vCPU-minutes."]}}